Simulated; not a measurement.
{"formula": "La3AuN", "space_group": "Pnma", "property": "electric field gradients and quadrupole couplings", "method": {"name": "r²SCAN+rVV10", "program": "dft", "known_error": "These runs use's own PAW data, which differ from the ground state's."}, "notes": ["The gradients are for atoms at rest. Vzz is the tensor's principal value of largest size. A coupling is the size of eQVzz/h, for the isotope's tabulated quadrupole moment Q (Stone, IAEA, INDC(NDS)-0833, 2021). A site's number counts its element's sites in the structure's order.", "Spin–orbit coupling is left out, which can move the gradients at and beside Au. In our tests it moved some heavy elements' by next to nothing, and Bi's in Bi₂Se₃ by over half."], "caution": "Some of these results are doubtful; see the notes after them.", "values": {"sites": {"La1": {"Vzz_1e21_V_per_m2": -19.5, "asymmetry": 0.62, "isotope": "139La", "quadrupole_coupling_size_MHz": 97.1, "highest_NQR_line_MHz": 20.0}, "La2": {"Vzz_1e21_V_per_m2": -22.4, "asymmetry": 0.41, "isotope": "139La", "quadrupole_coupling_size_MHz": 112, "highest_NQR_line_MHz": 23.5}, "Au": {"Vzz_1e21_V_per_m2": 7.61, "asymmetry": 0.13, "Vzz_axis": "at 62° to its shortest bond (to La)", "isotope": "197Au", "quadrupole_coupling_size_MHz": 101, "highest_NQR_line_MHz": 50.5}, "N": {"Vzz_1e21_V_per_m2": -0.57, "asymmetry": 0.33, "isotope": "14N", "quadrupole_coupling_size_MHz": 0.28, "highest_NQR_line_MHz": 0.232}}}, "structure": {"cell": {"a": 7.243, "b": 10.065, "c": 6.95}, "sites": [["La", "4c", 0.0242, 0.25, 0.097], ["La", "8d", 0.2104, 0.0478, 0.7041], ["Au", "4c", 0.4411, 0.25, 0.971], ["N", "4a", 0, 0, 0]], "relaxed_in": "r²SCAN+rVV10", "starting_structure": "a calculated one from the Open Quantum Materials Database"}, "ground_state": {"method": "r²SCAN+rVV10", "program": "dft", "energy_above_hull_meV_per_atom": 0, "magnetic_order": "none"}, "notes_on_the_results": {"notes": ["Among the atoms of Au, Vzz lies along 2 different directions.", "By Löwdin's projections in the DFT code, Au's d orbitals hold 9.50 electrons, and dxy + dx²−y² − (dxz + dyz)/2 − dz² is −0.01, with z along the axis of Vzz. These counts move charge from anions to cations, so they compare only between sites with like neighbours, and to about 0.03 electron. A positive imbalance makes Vzz more positive, but uneven p orbitals, which aren't counted, often outweigh it.", "The gradient at Au is less sure than the known error says. Those of linear gold(I) were 11 to 38% too small, and those of square-planar gold(III) up to 1.9 mm/s off, most of all where the measured one is near zero.", "At La1, La2 and N, a coarser mesh of k-points may change the gradient by up to a quarter, or by 0.04 × 10²¹ V/m² where it is small."]}, "run_times": {"this_property": ["r²SCAN+rVV10 single point with electric field gradients (20 atoms, 392 k-points): 5.9 min on 4 vCPUs (Intel Xeon).", "r²SCAN+rVV10 single point with electric field gradients on a coarser k-mesh as a check (20 atoms, 200 k-points): 1.8 min on 4 vCPUs (Intel Xeon).", "r²SCAN+rVV10 single point (20 atoms, 200 k-points): 33 s on 16 vCPUs (AMD EPYC).", "Together these used 40 vCPU-minutes."]}}